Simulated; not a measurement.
{"formula": "Cu3MgCr8Se16", "space_group": "R3m", "property": "relaxed structure and formation energy", "method": {"name": "r²SCAN", "program": "dft", "known_error": "On magnetic metals in our tests, it missed measured formation enthalpies by 0.08 eV per atom and volumes by 2% on average. Its competing phases and elements may have used any of our builds. Put on one zero, their energies agreed within 0.13 meV per atom in nine of ten, but about one magnetic run in fifty ended in another state."}, "notes": ["A learned potential took the relaxation's first steps, and DFT finished it. No distortion of lower symmetry was looked for, except any that an order of spins or orbitals brings, so the crystal may be unstable against one.", "The hull is built from a list of measured and predicted phases of these elements, in the same method. Most of those were relaxed by a learned potential and then loosely by DFT, which in a few left the potential's cell as it was.", "In our tests the cohesive energies of 22 transition metals missed by 0.4 eV per atom on average, and a compound carries its elements' errors in proportion.", "The states at the Fermi level are averaged over about 0.1 eV.", "A label such as Cu1 counts that element's sites, in the structure's order.", "Our list of phases has no other structure of this formula, so none was compared.", "Without a U, r²SCAN can turn an insulating sulfide or selenide with moments into a metal, as r²SCAN did GaV₄S₈ in our tests, though most such metals had no gap in HSE06 either.", "r²SCAN can give a metal moments that are too large, or that the real one lacks, and can choose the wrong order."], "values": {"formation_energy_eV_per_atom": -0.781, "energy_above_hull_meV_per_atom": 9, "cohesive_energy_eV_per_atom": 3.7, "band_gap_eV": 0.0, "states_at_fermi_level_per_eV_per_atom": 0.36, "unenhanced_sommerfeld_coefficient_mJ_per_K2_per_mol_of_atoms": 0.84, "density_g_per_cm3": 5.49, "volume_Å3_per_atom": 20.46, "magnetic_order": "ferromagnetic", "kind_of_order_is_decided_in_this_method": true, "net_moment_μB_per_formula_unit": 21.6, "dimensions_of_bonding": 3, "is_polar": true, "nearest_neighbours_Å": {"Cu–Se": 2.37, "Mg–Se": 2.5, "Cr–Se": 2.51}, "neighbours": {"Cu1": "4 Se (3 at 2.41 and 1 at 2.42 Å) [CuSe₄ tetrahedron]", "Cu2 and Cu3": "4 Se at 2.37 to 2.39 Å [CuSe₄ tetrahedron]", "Mg": "4 Se (3 at 2.50 and 1 at 2.51 Å) [MgSe₄ tetrahedron]", "Cr1, Cr2, Cr3 and Cr4": "6 Se at 2.51 to 2.55 Å [CrSe₆ octahedron, angles 83 to 95°]", "Se1, Se2, Se4, Se6, Se7 and Se8": "1 Cu at 2.37 to 2.42 Å and 3 Cr at 2.51 to 2.55 Å", "Se3 and Se5": "1 Mg at 2.50 to 2.51 Å and 3 Cr at 2.51 to 2.53 Å"}, "shortest_distances_of_other_pairs_Å": {"Cr–Cr": 3.65}, "lowest_mixture_of_other_formulas": [{"formula": "CuCr2Se4", "space_group": "Fd-3m", "share_of_atoms": 0.75, "formation_energy_eV_per_atom": -0.709, "structure_is_from": "the Materials Project"}, {"formula": "MgCr2Se4", "space_group": "Fd-3m", "share_of_atoms": 0.25, "formation_energy_eV_per_atom": -1.033, "structure_is_from": "the Materials Project"}], "energy_above_that_mixture_meV_per_atom": 9}, "structure": {"cell": {"a": 7.402, "c": 36.234}, "sites": [["Cu", "3a", 0, 0, 0], ["Cu", "3a", 0, 0, 0.1248], ["Cu", "3a", 0, 0, 0.5003], ["Mg", "3a", 0, 0, 0.6257], ["Cr", "3a", 0, 0, 0.3132], ["Cr", "3a", 0, 0, 0.8121], ["Cr", "9b", 0.1652, 0.8348, 0.3973], ["Cr", "9b", 0.1658, 0.8342, 0.8942], ["Se", "3a", 0, 0, 0.1901], ["Se", "3a", 0, 0, 0.4346], ["Se", "3a", 0, 0, 0.6949], ["Se", "3a", 0, 0, 0.9332], ["Se", "9b", 0.1506, 0.8494, 0.2681], ["Se", "9b", 0.1577, 0.8423, 0.7701], ["Se", "9b", 0.1768, 0.8232, 0.0227], ["Se", "9b", 0.1763, 0.8237, 0.5213]], "relaxed_in": "r²SCAN", "before_relaxation": {"source": "a guess, made by putting other elements into another crystal's structure, and relaxing or resizing it with learned potentials", "space_group": "R3m", "cell": {"a": 7.421, "c": 36.246}, "sites": [["Cu", "3a", 0, 0, 0], ["Cu", "3a", 0, 0, 0.1247], ["Cu", "3a", 0, 0, 0.5008], ["Mg", "3a", 0, 0, 0.6259], ["Cr", "3a", 0, 0, 0.3135], ["Cr", "3a", 0, 0, 0.8123], ["Cr", "9b", 0.1653, 0.8347, 0.3974], ["Cr", "9b", 0.1659, 0.8341, 0.8946], ["Se", "3a", 0, 0, 0.1903], ["Se", "3a", 0, 0, 0.4348], ["Se", "3a", 0, 0, 0.695], ["Se", "3a", 0, 0, 0.9335], ["Se", "9b", 0.1508, 0.8492, 0.2684], ["Se", "9b", 0.1575, 0.8425, 0.7704], ["Se", "9b", 0.1765, 0.8235, 0.0229], ["Se", "9b", 0.1767, 0.8233, 0.5216]]}}, "notes_on_the_results": {"notes": ["Through its 4 Se, each Cu shares corners with 12 Cr. Through its 4 Se, Mg shares corners with 12 Cr. Through its 6 Se, each Cr shares edges with 6 Cr, and corners with 3 to 6 Cu and 0 to 3 Mg.", "The formation energy is relative to fcc Cu, hcp Mg, antiferromagnetic bcc Cr and trigonal Se.", "The relaxed crystal is itself among the listed phases, one built by analogy with a form of Cu₃ZnCr₈Se₁₆.", "Its Fermi level lies about 0.5 eV below a gap of about 0.6 eV, with 3 holes between them for every 28 atoms."]}, "run_times": {"relaxation_and_ground_state": ["The learned potential PET-OMat, first guess at the structure, which DFT may not use (28 atoms): 15 s on 4 vCPUs (AMD EPYC).", "r²SCAN single point (28 atoms, 25 k-points, spin-polarised): 2.2 min on 4 vCPUs (Intel Xeon).", "r²SCAN single point, 26 runs: from 21 s (28 atoms, 108 k-points, spin-polarised, light settings) to 3.8 min (56 atoms, 49 k-points, spin-polarised, light settings) on 16 vCPUs, summing to 31 min.", "r²SCAN relaxation, 3 runs (spin-polarised): from 65 s (28 atoms, 108 k-points, 4 steps) to 4.4 min (56 atoms, 98 k-points, 6 steps) on 16 vCPUs (Intel Xeon), summing to 7.1 min.", "r²SCAN single point with band energies, 2 runs (28 atoms, 196 k-points, spin-polarised): 67 s (bands at 3 k-points) and 99 s (bands at 48 k-points) on 16 vCPUs (Intel Xeon).", "Together these used 11 vCPU-hours."]}}